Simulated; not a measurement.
{"formula": "Sr2SnSe5", "space_group": "P2_12_12", "property": "the gap and the moments in a hybrid functional", "method": {"name": "a hybrid functional, starting from the crystal as relaxed in r²SCAN+rVV10", "program": "dft", "settings": {"hybrid": "r2SCAN0"}, "run_in": "r²SCAN0", "as_run": ["The DFT code calculated the crystal as relaxed in r²SCAN+rVV10, with no atom moved, in r²SCAN0, which has 25% exact exchange at every range, with the rest of exchange and correlation from r²SCAN."], "in_general": "Bands and any moments are made self-consistent in the hybrid from the ground state's magnetic order, with atoms held and without spin–orbit coupling. The less a crystal screens, the more exact exchange it needs. In our tests against 125 nonmagnetic solids' measured gaps, HSE06 was mostly nearer where PBE0 gave under 5 eV, which averaged 0.5 too wide. PBE0 was nearer above. Beyond 6.5 eV both fell short. The DFT code gives the levels and the moments, and our own scripts find the band edges among them."}, "notes": ["The DFT code calculated the crystal as relaxed in r²SCAN+rVV10, with no atom moved, in r²SCAN0, which has 25% exact exchange at every range, with the rest of exchange and correlation from r²SCAN."], "structure": {"cell": {"a": 12.113, "b": 16.569, "c": 8.609}, "sites": [["Sr", "4c", 0.1154, 0.1786, 0.2555], ["Sr", "4c", 0.1185, 0.1793, 0.758], ["Sr", "4c", 0.2461, 0.4305, 0.2426], ["Sr", "4c", 0.2484, 0.4292, 0.74], ["Sn", "4c", 0.0529, 0.6051, 0.5068], ["Sn", "4c", 0.09, 0.672, 0.9859], ["Se", "2a", 0, 0, 0.3462], ["Se", "2a", 0, 0, 0.8393], ["Se", "2b", 0, 0.5, 0.2789], ["Se", "2b", 0, 0.5, 0.727], ["Se", "4c", 0.0574, 0.8904, 0.5117], ["Se", "4c", 0.061, 0.8917, 0.0104], ["Se", "4c", 0.1208, 0.3255, 0.9954], ["Se", "4c", 0.1314, 0.3186, 0.4949], ["Se", "4c", 0.1267, 0.736, 0.7183], ["Se", "4c", 0.1317, 0.7488, 0.2328], ["Se", "4c", 0.2418, 0.0726, 0.5133], ["Se", "4c", 0.2462, 0.5697, 0.9875]], "relaxed_in": "r²SCAN+rVV10", "starting_structure": "a measured one from the Crystallography Open Database"}, "values": {"band_gap_by_r²SCAN0_in_eV": 2.59}, "notes_on_the_results": {"notes": ["Band gap (r²SCAN0): 2.59 eV, indirect, from the zone-boundary point k = (0, 0.5, 0) to Γ. At their nearest, the two edges' k-points lie 0.19 Å⁻¹ apart. The least direct gap is 2.64 eV, at Γ. r²SCAN+rVV10's own gap is 1.29 eV, from the zone-boundary point k = (0, 0, 0.5) to Γ, and its least direct gap is 1.36 eV. Here k is in the reciprocal axes of the conventional cell."]}, "run_times": {"this_calculation": ["r²SCAN0 single point with band energies (64 atoms, 4 k-points, bands at 2 k-points): 2.4 min on 32 vCPUs (AMD EPYC)."]}}